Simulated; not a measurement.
{"material": "amorphous SiO₂/largely crystalline HfO₂ with an oxide layer of 75% Cs and 25% Mg", "family": "dipole layers between amorphous silica and largely crystalline hafnia", "design": {"dopant": "Cs", "codopant": "Mg", "share": 25}, "added_cations_1e14_per_cm2": {"Cs": 5.44, "Mg": 1.81}, "method": "Learned potentials made this structure. NEP89 quenched the two films, and PET-MAD relaxed them, and then, with every mass set to 25 u, melted the middle of the stack at 5000 K, held it at 3200 K for 4.5 ps, cooled it to 1400 K in 9 ps and then to 100 K, and relaxed it. r²SCAN at 500 eV (PAW, Γ point, dipole correction) then relaxed it for up to 12 steps, towards 0.12 eV/Å. Atoms tagged 0 stayed where the potentials put them, and those tagged 2 moved as one body. The undoped stacks' and crystalline oxides' values were calculated beforehand in the DFT code, with the same PAW files. A threshold shift is the vacuum step of a blank, which is the same stack with a layer of HfO₂, less this stack's.", "check_against_measurements": "This method missed its check: for six elements, differences between mean shifts were 0.32 V off, where 0.25 was allowed and predicting no change gives 0.44. That supports a large change's direction, and not its size. The other quantities are unchecked. No measured shift was compared for Cs.", "limits": "There is no silicon channel, gate metal or fixed charge, and the layer was put at the interface by hand. The potentials have no explicit long-range electrostatics. PET-MAD's energies favour large dipoles more than r²SCAN's do, so it probably exaggerates differences between layers. The slab's free faces can set its gap. The melt's height is fixed by an assumed volume for each oxide, which the added thickness mostly repeats.", "note": "This is one small glass. Its step scatters from glass to glass by 0.6 to 1.2 V, depending on the layer, so only the mean of many is a prediction. A state's shares are as the DFT code divides it among the atoms, and another division would give other shares.", "zero_of_the_shifts": "The blank only adds HfO₂ to HfO₂, which should shift nothing, yet its vacuum step lies 0.26 ± 0.05 V from that of the stack with no layer, for an unknown cause. So the zero of these shifts is unsure by about that much, and those from the blank were mostly more negative than the measured ones.", "threshold_shift_of_all_cells_V": {"mean": -1.752, "standard_error": 0.116, "cells": 122, "mean_from_the_stack_with_no_layer": -1.481}, "r2SCAN": {"vacuum_step_hafnia_less_silica_eV": 0.693, "slab_gap_eV": 2.976, "highest_filled_state_shares": {"Si": 0.0, "O": 0.95, "Hf": 0.05, "Cs": 0.0, "Mg": 0.0}, "lowest_empty_state_shares": {"Si": 0.34, "O": 0.62, "Hf": 0.0, "Cs": 0.03, "Mg": 0.01}, "threshold_shift_V": -2.488, "largest_force_left_eV_per_angstrom": 0.873, "dopants": {"Cs": {"effective_coordination_number": 6.26, "oxygen_bond_angstrom": 3.068, "share_of_its_oxygens_on_Si": 0.27, "share_of_its_oxygens_on_Hf": 0.77}, "Mg": {"effective_coordination_number": 4.06, "oxygen_bond_angstrom": 1.995, "share_of_its_oxygens_on_Si": 0.33, "share_of_its_oxygens_on_Hf": 0.67}}, "Si_O_Si_bridges": 46, "oxygens_on_one_Si": 4, "O_O_bonds": 0}, "structure_from_the_learned_potentials": {"cell_angstrom": [10.5, 10.5, 30.0], "elements": "Si O O Si O O Si O O O O O O O O O O O Si Si O Si O O O O Si Si O O Si O O Si Si O Si O Si Si O O O O Si Si O O O O O O O Si Si O O O Si Si Si O O Si O O O Si O O O Si O O O O Hf O O O O Hf O O O O Hf O O O O O O Hf O Hf O O Hf O O O O Hf Hf Hf Hf Hf O Hf Hf Hf Hf O Hf Hf Hf O Hf O O O O Hf O Hf O O O O O O O O O O Hf O O Hf O Hf O O Cs O O Cs Cs Cs Cs O Cs Mg Mg O O", "tags": "0010011010001101100100001001101110110010011110000110110111001001011101011112112111121122221212222122122211212111212211221112211122121222112221121111111111111", "positions_angstrom": [[9.808, 4.388, 6.187], [6.827, 3.411, 7.981], [10.017, 6.966, 12.108], [0.954, 9.727, 6.635], [6.502, 7.398, 5.639], [4.91, 6.718, 10.05], [2.997, 4.506, 9.336], [2.878, 5.903, 8.543], [8.843, 7.829, 9.908], [0.759, 0.532, 5.649], [5.803, 4.938, 6.191], [9.678, 7.114, 7.643], [5.304, 5.693, 12.393], [4.026, 1.841, 11.944], [9.866, 4.404, 7.802], [3.079, 8.393, 9.289], [9.571, 1.492, 12.258], [4.779, 7.23, 7.476], [6.358, 0.833, 6.623], [8.651, 0.42, 11.395], [8.28, 4.0, 5.793], [10.03, 7.358, 6.079], [0.396, 3.266, 5.694], [7.738, 0.859, 7.521], [6.271, 4.039, 10.496], [0.888, 8.255, 5.953], [6.811, 3.658, 6.385], [9.959, 8.243, 11.068], [3.698, 9.951, 11.213], [4.859, 0.7, 7.339], [10.49, 4.108, 9.241], [3.208, 7.446, 11.833], [6.612, 3.476, 13.105], [3.263, 0.778, 7.773], [5.769, 3.15, 9.249], [3.222, 4.891, 10.928], [3.914, 7.117, 8.819], [10.159, 9.804, 7.657], [4.124, 0.948, 10.568], [6.037, 6.415, 6.834], [4.265, 3.652, 8.8], [10.033, 4.211, 12.506], [5.484, 1.612, 9.872], [1.58, 3.819, 9.134], [4.14, 6.154, 11.38], [0.844, 1.93, 6.5], [7.196, 6.24, 7.993], [6.655, 10.052, 5.642], [10.175, 5.834, 5.513], [1.502, 2.545, 12.158], [10.03, 5.394, 10.141], [2.39, 1.992, 7.062], [1.052, 8.718, 10.873], [2.796, 2.16, 13.059], [7.415, 8.677, 6.036], [9.258, 9.452, 11.881], [10.05, 2.898, 10.235], [3.059, 1.017, 9.363], [9.21, 0.554, 8.168], [8.287, 7.394, 8.411], [10.438, 2.769, 11.81], [6.299, 2.237, 5.778], [8.869, 8.301, 5.392], [2.7, 8.681, 10.833], [10.222, 1.77, 7.699], [7.859, 5.551, 11.878], [7.156, 0.53, 11.907], [6.526, 4.596, 12.012], [7.6, 8.695, 7.678], [8.968, 0.446, 9.78], [2.43, 9.941, 7.303], [9.462, 5.491, 11.664], [6.336, 2.161, 19.418], [9.188, 8.179, 16.289], [6.068, 5.184, 20.854], [6.278, 8.989, 24.597], [2.686, 6.2, 17.58], [7.582, 5.009, 18.77], [2.78, 8.992, 24.599], [2.213, 4.309, 16.772], [3.359, 2.143, 16.884], [7.118, 9.485, 19.605], [4.287, 5.288, 18.766], [4.525, 6.586, 22.595], [0.914, 10.122, 18.124], [3.439, 7.62, 18.957], [4.523, 2.588, 24.171], [9.776, 6.55, 24.556], [1.027, 9.311, 22.786], [2.777, 3.737, 24.608], [5.648, 3.754, 16.858], [6.274, 1.295, 24.542], [2.782, 5.71, 21.052], [2.777, 10.426, 23.066], [1.019, 1.34, 22.586], [6.279, 10.426, 23.069], [4.523, 1.336, 22.585], [6.402, 0.081, 21.059], [9.778, 10.43, 23.072], [9.778, 8.994, 24.604], [1.422, 5.113, 18.945], [4.528, 9.309, 22.78], [8.027, 1.339, 22.59], [4.528, 7.842, 24.176], [9.884, 8.718, 17.971], [3.744, 0.674, 15.574], [1.024, 2.588, 24.176], [3.972, 4.016, 15.819], [6.272, 3.737, 24.599], [2.34, 3.185, 18.568], [7.842, 6.247, 20.317], [5.843, 3.946, 18.86], [8.03, 7.842, 24.176], [6.23, 7.689, 20.179], [6.275, 5.177, 23.075], [2.775, 5.178, 23.081], [4.488, 6.576, 20.378], [3.441, 3.295, 14.005], [1.027, 7.844, 24.181], [9.775, 1.298, 24.546], [3.474, 9.448, 16.294], [1.274, 7.503, 17.213], [0.784, 8.276, 19.892], [9.777, 5.18, 23.082], [8.03, 6.588, 22.594], [0.984, 6.438, 20.48], [8.574, 7.75, 19.25], [3.918, 2.791, 19.641], [8.028, 4.062, 22.789], [8.031, 9.311, 22.783], [1.1, 1.963, 19.338], [2.777, 6.549, 24.552], [9.783, 10.444, 20.961], [2.773, 1.295, 24.537], [1.026, 4.064, 22.794], [6.28, 6.547, 24.546], [1.004, 0.048, 20.113], [8.448, 10.148, 18.303], [4.522, 4.06, 22.784], [8.025, 2.591, 24.176], [9.774, 3.739, 24.608], [4.795, 0.99, 20.215], [2.945, 0.044, 20.766], [1.023, 6.591, 22.598], [0.96, 8.634, 14.452], [2.492, 0.864, 13.976], [5.444, 0.818, 14.644], [9.011, 2.639, 20.282], [7.687, 1.552, 16.421], [9.632, 5.255, 16.556], [6.513, 8.475, 13.115], [9.714, 5.554, 20.895], [6.111, 7.688, 16.84], [6.015, 1.675, 12.991], [2.502, 9.014, 17.902], [3.912, 5.997, 15.958], [5.402, 10.135, 18.8]]}, "structure_after_r2SCAN": {"cell_angstrom": [10.5, 10.5, 30.0], "elements": "Si O O Si O O Si O O O O O O O O O O O Si Si O Si O O O O Si Si O O Si O O Si Si O Si O Si Si O O O O Si Si O O O O O O O Si Si O O O Si Si Si O O Si O O O Si O O O Si O O O O Hf O O O O Hf O O O O Hf O O O O O O Hf O Hf O O Hf O O O O Hf Hf Hf Hf Hf O Hf Hf Hf Hf O Hf Hf Hf O Hf O O O O Hf O Hf O O O O O O O O O O Hf O O Hf O Hf O O Cs O O Cs Cs Cs Cs O Cs Mg Mg O O", "tags": "0010011010001101100100001001101110110010011110000110110111001001011101011112112111121122221212222122122211212111212211221112211122121222112221121111111111111", "positions_angstrom": [[9.808, 4.388, 6.187], [6.827, 3.411, 7.981], [10.022, 6.974, 12.099], [0.954, 9.727, 6.635], [6.502, 7.398, 5.639], [4.914, 6.7, 10.032], [3.004, 4.51, 9.347], [2.878, 5.903, 8.543], [8.851, 7.817, 9.895], [0.759, 0.532, 5.649], [5.803, 4.938, 6.191], [9.678, 7.114, 7.643], [5.357, 5.681, 12.37], [4.039, 1.881, 11.925], [9.866, 4.404, 7.802], [3.1, 8.407, 9.282], [9.515, 1.508, 12.217], [4.779, 7.23, 7.476], [6.358, 0.833, 6.623], [8.603, 0.419, 11.378], [8.28, 4.0, 5.793], [10.03, 7.358, 6.079], [0.396, 3.266, 5.694], [7.738, 0.859, 7.521], [6.296, 4.05, 10.464], [0.888, 8.255, 5.953], [6.811, 3.658, 6.385], [9.981, 8.239, 11.048], [3.681, 9.978, 11.203], [4.859, 0.7, 7.339], [10.506, 4.117, 9.236], [3.232, 7.448, 11.81], [6.68, 3.415, 13.043], [3.263, 0.778, 7.773], [5.765, 3.149, 9.251], [3.239, 4.901, 10.919], [3.914, 7.117, 8.819], [10.159, 9.804, 7.657], [4.122, 0.969, 10.574], [6.037, 6.415, 6.834], [4.265, 3.652, 8.8], [10.087, 4.2, 12.468], [5.49, 1.608, 9.852], [1.588, 3.815, 9.115], [4.169, 6.156, 11.391], [0.844, 1.93, 6.5], [7.196, 6.24, 7.993], [6.655, 10.052, 5.642], [10.175, 5.834, 5.513], [1.483, 2.446, 12.023], [10.085, 5.412, 10.13], [2.39, 1.992, 7.062], [1.069, 8.712, 10.847], [2.795, 2.328, 12.989], [7.415, 8.677, 6.036], [9.274, 9.468, 11.81], [10.012, 2.913, 10.192], [3.066, 1.027, 9.351], [9.21, 0.554, 8.168], [8.287, 7.394, 8.411], [10.43, 2.749, 11.76], [6.299, 2.237, 5.778], [8.869, 8.301, 5.392], [2.724, 8.682, 10.835], [10.222, 1.77, 7.699], [7.902, 5.516, 11.861], [7.11, 0.502, 11.891], [6.556, 4.568, 11.992], [7.6, 8.695, 7.678], [8.934, 0.463, 9.761], [2.43, 9.941, 7.303], [9.503, 5.488, 11.653], [5.663, 2.598, 18.807], [8.511, 8.65, 15.609], [5.366, 5.634, 20.242], [5.557, 9.441, 23.989], [1.919, 6.634, 16.984], [6.942, 5.461, 18.244], [2.059, 9.443, 23.991], [1.545, 4.667, 16.281], [3.01, 2.664, 16.709], [6.272, 9.967, 18.884], [3.5, 5.594, 18.138], [3.804, 7.038, 21.986], [0.091, 10.644, 17.546], [2.685, 7.926, 18.444], [3.802, 3.04, 23.563], [9.056, 7.002, 23.948], [0.306, 9.762, 22.178], [2.056, 4.188, 24.0], [5.197, 4.352, 16.318], [5.553, 1.747, 23.934], [2.044, 6.094, 20.447], [2.056, 10.878, 22.457], [0.298, 1.792, 21.978], [5.558, 10.878, 22.461], [3.802, 1.787, 21.977], [5.637, 0.481, 20.413], [9.057, 10.882, 22.464], [9.057, 9.445, 23.995], [0.66, 5.617, 18.378], [3.807, 9.76, 22.172], [7.306, 1.791, 21.981], [3.808, 8.294, 23.567], [9.108, 9.222, 17.331], [3.712, 0.928, 15.839], [0.303, 3.04, 23.568], [3.419, 4.449, 15.473], [5.551, 4.189, 23.99], [1.758, 3.767, 18.189], [7.152, 6.757, 19.733], [5.198, 4.396, 18.36], [7.309, 8.294, 23.568], [5.467, 8.132, 19.476], [5.554, 5.628, 22.466], [2.054, 5.629, 22.473], [3.767, 6.936, 19.813], [3.291, 3.716, 13.613], [0.306, 8.296, 23.572], [9.054, 1.749, 23.938], [2.842, 9.744, 16.17], [0.471, 7.936, 16.724], [0.214, 8.841, 19.309], [9.056, 5.632, 22.474], [7.309, 7.04, 21.985], [0.291, 6.964, 19.886], [7.882, 8.226, 18.626], [3.285, 3.353, 19.38], [7.307, 4.514, 22.18], [7.31, 9.763, 22.175], [0.478, 2.493, 18.801], [2.056, 7.001, 23.944], [9.034, 10.917, 20.344], [2.052, 1.747, 23.928], [0.305, 4.515, 22.186], [5.559, 6.998, 23.938], [0.262, 0.587, 19.554], [7.628, 10.594, 17.607], [3.801, 4.511, 22.175], [7.304, 3.042, 23.567], [9.053, 4.191, 24.0], [4.033, 1.514, 19.694], [2.24, 0.495, 20.139], [0.302, 7.043, 21.99], [0.785, 9.368, 14.211], [2.578, 1.214, 14.109], [5.355, 0.926, 14.766], [8.337, 3.137, 19.733], [7.599, 2.385, 16.054], [8.957, 5.762, 15.976], [6.931, 8.399, 13.271], [9.022, 6.081, 20.286], [5.319, 7.98, 16.35], [5.968, 1.62, 13.06], [1.642, 9.383, 17.678], [3.164, 6.431, 15.394], [4.59, 10.735, 18.072]]}, "run_times": ["melt and quench of 2 cells with the learned potential PET-MAD, 64 runs (157 atoms): 2,923 to 5,324 s each on 4 vCPUs (AMD EPYC, Intel Xeon).", "r²SCAN relaxation, 126 runs (157 atoms): 111 to 1,093 s each on 16 vCPUs (AMD EPYC, Intel Xeon).", "HSE06 single point, 4 runs (157 atoms): 379 to 848 s each on 16 vCPUs (AMD EPYC, Intel Xeon)."]}